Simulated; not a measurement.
{"formula": "CuMn2O6", "space_group": "P-31m", "property": "relaxed structure and formation energy", "method": {"name": "r²SCAN+U (U = 3 eV on Cu and 1.7 eV on Mn)", "program": "dft", "known_error": "On oxides, oxysalts and halides of mono- and divalent Cu in our tests, each left out of the fit of its elements' energies, it missed measured formation enthalpies by 0.02 eV per atom on average. Its competing phases and elements may have used any of our builds. Put on one zero, their energies agreed within 0.13 meV per atom in nine of ten, but about one magnetic run in fifty ended in another state."}, "notes": ["A learned potential took the relaxation's first steps, and DFT finished it. No distortion of lower symmetry was looked for, except any that an order of spins or orbitals brings, so the crystal may be unstable against one.", "The hull is built from a list of measured and predicted phases of these elements, in the same method. Most of those were relaxed by a learned potential and then loosely by DFT, which in a few left the potential's cell as it was.", "The energies of the metals with a U, and of O₂, F₂ and Cl₂, each have a shift that is fitted to measured formation enthalpies.", "The states at the Fermi level are averaged over about 0.1 eV.", "The formation energy is relative to Cu's fitted energy, Mn's fitted energy and O₂'s fitted energy.", "r²SCAN+U can choose the wrong magnetic order, or give one to a crystal that really has none."], "caution": "Some of these results are doubtful; see the notes after them.", "structure": {"cell": {"a": 4.856, "c": 4.164}, "sites": [["Cu", "1a", 0, 0, 0], ["Mn", "2d", "1/3", "2/3", 0.5], ["O", "6k", 0.3539, 0, 0.2552]], "relaxed_in": "r²SCAN+U (U = 3 eV on Cu and 1.7 eV on Mn)", "before_relaxation": {"source": "a calculated one, made by putting other elements into a structure from the Materials Project or the Crystallography Open Database and relaxing it with the learned potential PET-OMat", "space_group": "P-31m", "cell": {"a": 4.933, "c": 4.23}, "sites": [["Cu", "1a", 0, 0, 0], ["Mn", "2d", "1/3", "2/3", 0.5], ["O", "6k", 0.3527, 0, 0.2553]]}}, "values": {"formation_energy_eV_per_atom": -1.253, "energy_above_hull_meV_per_atom": 151, "band_gap_eV": 0.0, "states_at_fermi_level_per_eV_per_atom": 0.41, "unenhanced_sommerfeld_coefficient_mJ_per_K2_per_mol_of_atoms": 0.96, "density_g_per_cm3": 5.26, "volume_Å3_per_atom": 9.45, "magnetic_order": "ferrimagnetic", "kind_of_order_is_decided_in_this_method": true, "net_moment_μB_per_formula_unit": 3.0, "dimensions_of_bonding": 3, "is_polar": false, "nearest_neighbours_Å": {"Mn–O": 1.87, "Cu–O": 2.02}, "neighbours": {"Cu": "6 O at 2.02 Å [CuO₆ octahedron, angles 85 to 95°]", "Mn": "6 O at 1.87 Å [MnO₆ octahedron, angles 83 to 93°]", "O": "2 Mn at 1.87 Å and 1 Cu at 2.02 Å"}, "shortest_distances_of_other_pairs_Å": {"Mn–Mn": 2.8, "Cu–Mn": 3.49}, "lowest_mixture_of_other_formulas": [{"formula": "MnO2", "space_group": "P4_2/mnm", "share_of_atoms": 0.667, "formation_energy_eV_per_atom": -1.836, "structure_is_from": "the Materials Project"}, {"formula": "CuO", "space_group": "C2/c", "share_of_atoms": 0.222, "formation_energy_eV_per_atom": -0.813, "structure_is_from": "the Materials Project"}, {"formula": "O2", "share_of_atoms": 0.111}], "energy_above_that_mixture_meV_per_atom": 151}, "notes_on_the_results": {"notes": ["Through its 6 O, Cu shares corners with 12 Mn. Through its 6 O, Mn shares edges with 3 Mn, and corners with 6 Cu.", "Another structure of this formula, one built by analogy with a form of CuV₂O₆, in space group P-1, lies 122 meV per atom above the crystal.", "In its magnetic order, a distortion strains the crystal by up to 2.7% and shifts atoms by up to 0.07 Å, which is averaged out in the structure that is given. Before that averaging, Cu has 6 O (4 at 1.98 and 2 at 2.11 Å); Mn has 6 O (2 at 1.86, 2 at 1.87 and 2 at 1.90 Å).", "Occupations of the d shells' natural orbitals, out of 1 for each spin, with U = 3 eV on Cu and 1.7 eV on Mn: Cu, majority 0.99 × 4, 0.98 and minority 0.99 × 3, 0.72, 0.46; Mn, majority 0.97 × 2, 0.96, 0.51 × 2 and minority 0.33, 0.32, 0.14, 0.13 × 2.", "The electrons with a U may settle in several states, and this is the lowest that a search found in this cell.", "The crystal comes out as a metal with its U, which suits insulators: a U favours moments, and an order of charges or orbitals that would open a gap can be missed."]}, "run_times": {"relaxation_and_ground_state": ["r²SCAN+U single point, 13 runs (9 atoms, spin-polarised): from 5 s (150 k-points) to 59 s (1,200 k-points) on 4 vCPUs, summing to 4.4 min.", "r²SCAN+U search for the lowest filling of the orbitals, 3 runs (9 atoms, 36 k-points, spin-polarised, light settings): 13 to 50 s each on 4 vCPUs, summing to 1.8 min.", "r²SCAN+U relaxation (9 atoms, 576 k-points, spin-polarised, 8 steps): 19 s on 16 vCPUs (Intel Xeon).", "r²SCAN+U relaxation (9 atoms, 432 k-points, spin-polarised, 9 steps): 69 s on 4 vCPUs (Intel Xeon 6975P-C).", "r²SCAN+U single point, 19 runs (9 atoms, light settings): from 8 s (64 k-points, spin-polarised) to 38 s (336 k-points, spin-polarised) on 4 vCPUs (AMD EPYC), summing to 5.9 min.", "r²SCAN+U single point, 17 runs (spin-polarised): from 12 s (18 atoms, 168 k-points, light settings) to 43 s (18 atoms, 180 k-points, light settings) on 16 vCPUs (AMD EPYC), summing to 5.1 min.", "r²SCAN+U relaxation, 2 runs (9 atoms, 432 k-points, spin-polarised): 13 s (2 steps) and 36 s (10 steps) on 16 vCPUs (AMD EPYC).", "r²SCAN+U single point with band energies, 3 runs (9 atoms, 1,008 k-points, spin-polarised): from 17 s (bands at 27 k-points) to 42 s (bands at 682 k-points) on 16 vCPUs (AMD EPYC), summing to 79 s.", "Together these used 2.9 vCPU-hours."]}}